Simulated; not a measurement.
{"formula": "Fe3Pd6Cu2", "space_group": "C2/m", "property": "plasma frequency and Fermi velocity", "method": {"name": "r²SCAN", "program": "The DFT code and BoltzTraP2 26.3.1", "known_error": "In our tests on 28 metals, its plasma frequencies missed the measured ones by 13% in the median and were mostly too high, most of all in the magnets Fe and FeSn, at 1.7 and 2.6 times the measured."}, "notes": ["BoltzTraP2 interpolated the bands from 8854 irreducible k-points. The sums over the Fermi surface are at 300 K, without spin–orbit coupling. The plasma frequency is Drude's, unscreened. All electrons are taken to have one mean free path λ, which isn't calculated. Correlations that make electrons heavier are left out.", "These are the figures of the magnetic order that is given, and can change much with that order.", "The remaining notes are on the crystal's structure and ground state.", "r²SCAN puts the magnetic metals Cr, Fe and Co too low in energy beside many of their compounds, so one that has been made can seem unstable, most of all where that element is among its competing phases.", "r²SCAN can give a metal moments that are too large, or that the real one lacks, and can choose the wrong order."], "values": {"plasma_frequency_eV": 4.76, "rms_fermi_velocity_1e5_m_per_s": 4.8, "resistivity_times_mean_free_path_1e-16_ohm_m2": 14.5, "lowest_plasma_frequency_eV": 4.24, "highest_plasma_frequency_eV": 5.09, "resistivity_times_mean_free_path_along_best_axis_1e-16_ohm_m2": 12.8, "resistivity_times_mean_free_path_along_worst_axis_1e-16_ohm_m2": 16.3, "spin_polarisation_of_current_percent": 73}, "structure": {"cell": {"a": 13.553, "b": 3.873, "c": 5.971, "beta": 105.67}, "sites": [["Fe", "2a", 0, 0, 0], ["Fe", "4i", 0.0931, 0, 0.4521], ["Pd", "4i", 0.1764, 0, 0.9092], ["Pd", "4i", 0.2778, 0, 0.3717], ["Pd", "4i", 0.4657, 0, 0.2656], ["Cu", "4i", 0.3594, 0, 0.8226]], "relaxed_in": "r²SCAN", "starting_structure": "a calculated one from the Alexandria database"}, "ground_state": {"method": "r²SCAN", "program": "dft", "energy_above_hull_meV_per_atom": 54, "magnetic_order": "ferromagnetic"}, "notes_on_the_results": {"notes": ["The plasma frequency is 5.09 eV at 16° from c, 4.92 at 16° from the normal to the bc plane and 4.24 along b, with a root mean square of 4.76.", "The resistivity times λ is 12.8 × 10⁻¹⁶ Ω m² at 7° from the normal to the ab plane, 14.7 at 7° from a and 16.3 along b, with a harmonic mean of 14.5.", "The mean plasma frequency is 4.43 eV for the majority spin and 1.76 eV for the minority spin, which add in squares. In these sums the two spins have 0.12 and 0.40 states per eV and atom, with root-mean-square velocities of 9.32 and 2.02 × 10⁵ m/s. With one relaxation time, the current's spin polarisation is 73%, in favour of the majority spin."]}, "run_times": {"this_property": ["r²SCAN single point with band energies, 46 runs (11 atoms, 588 k-points, spin-polarised): from 40 s (bands at 152 k-points) to 93 s (bands at 320 k-points) on 16 vCPUs, summing to 40 min.", "BoltzTraP2, band interpolation and Boltzmann transport, 4 runs (11 atoms, 15 bands): from 29 s (152 irreducible k-points) to 72 s (2,974 irreducible k-points) on 4 vCPUs (Intel Xeon), summing to 2.7 min.", "BoltzTraP2, band interpolation and Boltzmann transport (11 atoms, 15 bands, 8,854 irreducible k-points): 3.8 min on 32 vCPUs (Intel Xeon).", "Together these used 13 vCPU-hours."]}}